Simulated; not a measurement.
{"reaction": "[Fe(C₂H₄NO₂)(H₂O)₄]⁺ + C₂H₄NO₂⁻ ⇌ [Fe(C₂H₄NO₂)₂(H₂O)₂] + 2 H₂O", "what": "Binding of C₂H₄NO₂⁻, to give Fe(II) with 2 × glycinate, at a net charge of 0", "ligand": {"name": "glycinate", "as_a_neutral_molecule": "C₂H₅NO₂", "SMILES_without_its_movable_protons,_and_with_its_donors_numbered": "[NH2:1]CC([O-:2])=[O:3]"}, "about": "An equilibrium in water at 25 °C and infinite dilution, of the sort that decides what wet etches, cleans and polishes dissolve and keep in solution. A complex here has one central atom, and is given in its lowest form found, with whatever number of bound waters that has. Ions and ligands are crossed to fill series, so many of these species would really precipitate, polymerise or react further, or form too slowly to be seen, and none of that is considered.", "series": ["Binding of C₂H₄NO₂⁻, to give M(II) with 2 × glycinate, at a net charge of 0", "Binding of L, with a charge of −1, to give Fe(II) with 2 × L, at a net charge of 0", "Binding of C₂H₄NO₂⁻, to give Fe(II) with n × glycinate, at a net charge of +2 − n"], "method": {"solvent": "There are two models of the water, both inside a continuum. The fuller one gives each solute 12 explicit outer waters, beyond any that are bound to its centre. The other has no outer waters. The continuum has no hydrogen bonds, and hydrates small or highly charged ions too weakly, so without outer waters a reaction that neutralises charge is often too favourable by many powers of ten.", "structures": "The learned potential OrbMol-v2, with a cheap continuum and corrections from DFT, searched the number of bound waters, the donors, the protons' places, the shape and the conformation. The lowest forms were then relaxed in B3LYP-D4 by PySCF, in C-PCM water with SMD's radii, with def2-SVP on H to F, def2-TZVP on heavier atoms (less the main groups' f functions), and diffuse functions on N, chalcogens and halogens. They were ranked by their free energy in ωB97M-V, the main method, less 8 kJ/mol for each bound water, which is our estimate of its gain from outer waters. The lowest was given outer waters, as were any close second and any likely form with one or two more bound waters, which may last only among outer ones. The lowest of those was then taken, by that method and the potential's vibrations, or by DFT's own where those were in doubt. It's used in every method. The model with no outer waters uses the form from which that cluster was begun, which needn't be its own lowest. Except under its clusters, a species is described below as it is with no outer waters.", "outer_waters": "The learned potential searched about 250 arrangements of the outer waters on that form, and B3LYP-D4 relaxed the whole of the likeliest cluster in which the solute keeps its protons and ligands. Its vibrations are from one-sided differences of DFT's forces, less the potential's estimate of their anharmonic error. A solute X has the chemical potential of X(H₂O)₁₂, less that of (H₂O)₁₂ at a twelfth of the liquid's concentration. One minimum so stands for the liquid's many arrangements. Bound waters may come off as it relaxes, which leaves more than 12 outer ones, and those further ones are subtracted at water's own chemical potential. The solute's conformation isn't searched again among the waters, so it may keep an inner hydrogen bond that they would really open. A free ligand, or an ion with only water's ligands, usually has the mean of two or three independent searches. Any CCSD(T) value with outer waters is ωB97M-V's, plus what CCSD(T) changes in the reaction without them, in which each proton is for this counted as H₃O⁺ less H₂O. There is none if a species has another form among the waters.", "free_energies": "All methods share the terms for nuclear motion: a rigid rotor with B3LYP-D4's unscaled harmonic vibrations, from differences of its forces, with Grimme's free-rotor entropy for modes under about 100 cm⁻¹. Small imaginary wavenumbers, which waters' nearly free turns often give, count as real. The terms include the spin's multiplicity and the symmetry number, which for a complex and its clusters is that of its donors on the nearest ideal polyhedron, halved if it's chiral and its ligand isn't. A linear complex has the whole molecule's, if that is larger. Other forms, conformers and orbital degeneracy aren't counted. Solutes are at 1 mol/L, and water is the pure liquid.", "energies": "Final energies are single points by PySCF, in the def2-TZVPD basis with density fitting, in SMD's continuum of water at 25 °C, with SMD18's radii for Br and I and at least 2 Å for each metal. Elements past Kr have def2's scalar-relativistic core potentials, and there is no other relativity, no spin–orbit coupling and no counterpoise correction. The second continuum is C-PCM, with 1.2 times the van der Waals radii (1.32 Å for H, and at least 2.4 Å for metals) and no surface tensions. The values in a vacuum are on the same structures. There most ions with two or more negative charges don't bind their last electrons, which only the basis holds in. Open shells are unrestricted. Several fillings of the centre's open shell were tried where its levels lie close.", "water": "With outer waters, a water molecule's chemical potential is the step from (H₂O)₁₂ to (H₂O)₁₃, by the means of about 16 searches of each. Without them, it's that of one molecule in the continuum, at 55.34 mol/L.", "properties": "Charges, spins and Wiberg's bond orders are of ωB97M-V's orbitals in SMD, in intrinsic atomic orbitals that are built on the free atoms' Hartree–Fock orbitals. The frontier levels are that calculation's too, where the lowest empty one is often a diffuse state, and the dipole is about the centre of mass.", "tests": "Of 464 species that were searched again with twice the starts, 13 came out over 14 kJ/mol lower with outer waters, which is 2.5 powers of ten in a constant, and 13 as much higher. The largest fall was 25 kJ/mol. Of 925 searches of outer waters on ions that had several, 1 ended over 25 kJ/mol above their middle one, or the lower of two. Such a stray is left out, but wouldn't be noticed in a complex with a ligand, which nearly always has only one. In 189 reactions with no outer waters, ωB97M-V/def2-QZVPPD was 2.9 kJ/mol from the main method on average (4.2% of their free energies' mean size). In 189 reactions with no outer waters, ωB97M-V by Psi4 was 0.9 kJ/mol from the main method on average (1.3% of their free energies' mean size).", "runs": "The runs below include those on rival forms, whose warnings needn't apply to the forms that are used."}, "doubts": ["Some of these results are doubtful; see the notes after them."], "results": [{"model": "with 12 outer waters", "equation": "[Fe(C₂H₄NO₂)(H₂O)₄]⁺ + C₂H₄NO₂⁻ ⇌ [Fe(C₂H₄NO₂)₂(H₂O)₂] + 2 H₂O", "known_error": "Against 553 binding constants that were measured, or follow from measured constants, ωB97M-V's values with 12 outer waters were 2.5 powers of ten off on average (50% of their mean size), with a mean error of +1.8. The other methods' average misses were: PBE0-D3(BJ) 3.3, r²SCAN-D4 2.9, CCSD(T) 2.5 (on 131). Between like-charged cases that differ only in the ion or the ligand, the 2741 changes were off by 67% of their measured mean size, and 92% of the 1754 of a power of ten or more had the right sign. Within one oxidation state, the 2708 changes were off by 67% of their measured mean size, and 92% of the 1736 of a power of ten or more had the right sign. The check of ωB97M-V, whose marks were 2 powers of ten, 50% and 85%, was missed. For the 172 with a ligand that we class, like this one, as binding by two donors, the mean error was +2.3, with a standard deviation of 1.8. For the 47 with this case's charges, the mean error was +0.0, with a standard deviation of 2.1. For the 8 with this ion, the mean error was +4.6, with a standard deviation of 3.8. For the 20 with this ligand, the mean error was +0.5, with a standard deviation of 1.9.", "scatter": "Independent searches of one solute's outer waters scatter by about 6 kJ/mol, which here is a standard deviation of about 1.5 in the value.", "log₁₀ K of binding": {"ωB97M-V": 7.7, "PBE0-D3(BJ)": 7.8, "r²SCAN-D4": 7.1}, "agreement": "The 3 methods agree in sign, and span 0.7, or 9% of ωB97M-V's value. They share the structures and the model of the water, whose errors aren't in that spread."}, {"model": "with no outer waters", "equation": "[Fe(C₂H₄NO₂)(H₂O)₄]⁺ + C₂H₄NO₂⁻ ⇌ [Fe(C₂H₄NO₂)₂(H₂O)₂] + 2 H₂O", "known_error": "Against 553 binding constants that were measured, or follow from measured constants, ωB97M-V's values with no outer waters were 9.3 powers of ten off on average (185% of their mean size), with a mean error of +9.3. The other methods' average misses were: PBE0-D3(BJ) 10.0, r²SCAN-D4 10.1, LC-ωPBE-D3(BJ) 10.4, CCSD(T) 9.1 (on 188). Between like-charged cases that differ only in the ion or the ligand, the 2741 changes were off by 121% of their measured mean size, and 93% of the 1754 of a power of ten or more had the right sign. Within one oxidation state, the 2708 changes were off by 120% of their measured mean size, and 93% of the 1736 of a power of ten or more had the right sign. The check of ωB97M-V, whose marks were 2 powers of ten, 50% and 85%, was missed. For the 172 with a ligand that we class, like this one, as binding by two donors, the mean error was +9.8, with a standard deviation of 4.6. For the 47 with this case's charges, the mean error was +7.4, with a standard deviation of 4.2. For the 8 with this ion, the mean error was +8.9, with a standard deviation of 8.7. For the 20 with this ligand, the mean error was +7.0, with a standard deviation of 3.0.", "log₁₀ K of binding": {"ωB97M-V": 9.6, "PBE0-D3(BJ)": 10.2, "r²SCAN-D4": 10.0, "LC-ωPBE-D3(BJ)": 10.9}, "agreement": "The 4 methods agree in sign, and span 1.3, or 14% of ωB97M-V's value. They share the structures and the model of the water, whose errors aren't in that spread.", "in_another_continuum": {"ωB97M-V in C-PCM": 12.7}}], "free_energy's_parts_kJ_per_mol": {"ωB97M-V energy in a vacuum": -513.8, "ωB97M-V SMD solvation": 461.1, "B3LYP-D4 nuclear motion, with spin and symmetry": -2.1, "total with no outer waters": -54.7, "ωB97M-V change to the model with outer waters": 10.9, "total with 12 outer waters": -43.9}, "species": [{"species": "[Fe(C₂H₄NO₂)(H₂O)₄]⁺", "spin": "quintet", "spins_tried": ["quintet"], "ωB97M-V_⟨S²⟩": 6.006, "coordination_number": 6, "shape": "octahedral", "opposite_each_other": ["H₂O and H₂O", "H₂O and amine N of C₂H₄NO₂", "H₂O and carboxyl O of C₂H₄NO₂"], "bonds_to_the_centre": [{"donor": "carboxyl O of C₂H₄NO₂", "B3LYP-D4_lengths_Å": [2.059], "ωB97M-V_bond_orders": [0.23]}, {"donor": "amine N of C₂H₄NO₂", "B3LYP-D4_lengths_Å": [2.198], "ωB97M-V_bond_orders": [0.19]}, {"donor": "H₂O", "B3LYP-D4_lengths_Å": [2.172, 2.177, 2.192, 2.197], "ωB97M-V_bond_orders": [0.15, 0.15, 0.14, 0.14]}], "ωB97M-V_charges_e": {"Fe": 1.41, "C₂H₄NO₂": -0.75, "H₂O, on average": 0.08}, "ωB97M-V_spin_on_the_centre": 3.78, "most_positive_proton": {"on": "O", "ωB97M-V_charge_e": 0.433, "B3LYP-D4_bond_length_Å": 0.971}, "ωB97M-V_levels_eV": {"highest filled": -8.55, "lowest empty": 0.449}, "ωB97M-V_dipole_D": 23.27, "ωB97M-V_SMD_solvation_energy_kJ_per_mol": -471.1, "B3LYP-D4_zero_point_energy_kJ_per_mol": 436.4, "symmetry_number": 1, "searched": {"relaxations by the learned potential": 528, "constitutions ranked by DFT": 91, "forms that DFT began to relax": 12}, "other_forms": [{"form": "[Fe(C₂H₄NO₂)(H₂O)₃]⁺", "spin": "quintet", "shape": "trigonal bipyramidal", "donors": {"amine N of C₂H₄NO₂": 1, "carboxyl O of C₂H₄NO₂": 1, "H₂O": 3}, "free_energy_above_it_with_no_outer_waters_kJ_per_mol": {"ωB97M-V": 14.7, "PBE0-D3(BJ)": 9.7, "r²SCAN-D4": 13.9, "LC-ωPBE-D3(BJ)": 8.8}}], "its_clusters_with_outer_waters": [{"hydrogen_bonds_given_to_the_outer_waters": 8, "hydrogen_bonds_taken_from_them": 5, "ωB97M-V_charge_on_them_e": 0.23, "B3LYP-D4_bonds_to_the_centre_Å": {"carboxyl O of C₂H₄NO₂": [2.096], "amine N of C₂H₄NO₂": [2.2], "H₂O": [2.166, 2.173, 2.207, 2.214]}, "ωB97M-V_chemical_potential_less_that_with_no_outer_waters_kJ_per_mol": -10.7}]}, {"species": "C₂H₄NO₂⁻", "spin": "singlet", "most_positive_proton": {"on": "N", "ωB97M-V_charge_e": 0.298, "B3LYP-D4_bond_length_Å": 1.021}, "ωB97M-V_most_negative_donor's_charge_e": -0.8, "ωB97M-V_levels_eV": {"highest filled": -9.152, "lowest empty": 1.204}, "ωB97M-V_dipole_D": 8.14, "ωB97M-V_SMD_solvation_energy_kJ_per_mol": -314.9, "B3LYP-D4_zero_point_energy_kJ_per_mol": 174.2, "symmetry_number": 1, "searched": {"relaxations by the learned potential": 132, "constitutions ranked by DFT": 1, "forms that DFT began to relax": 1}, "its_clusters_with_outer_waters": [{"hydrogen_bonds_given_to_the_outer_waters": 0, "hydrogen_bonds_taken_from_them": 6, "ωB97M-V_charge_on_them_e": -0.44, "ωB97M-V_chemical_potential_less_that_with_no_outer_waters_kJ_per_mol": -21.5}, {"hydrogen_bonds_given_to_the_outer_waters": 0, "hydrogen_bonds_taken_from_them": 6, "ωB97M-V_charge_on_them_e": -0.46, "ωB97M-V_chemical_potential_less_that_with_no_outer_waters_kJ_per_mol": -17.7}, {"hydrogen_bonds_given_to_the_outer_waters": 0, "hydrogen_bonds_taken_from_them": 5, "ωB97M-V_charge_on_them_e": -0.42, "ωB97M-V_chemical_potential_less_that_with_no_outer_waters_kJ_per_mol": -10.9}]}, {"species": "[Fe(C₂H₄NO₂)₂(H₂O)₂]", "spin": "quintet", "spins_tried": ["quintet"], "ωB97M-V_⟨S²⟩": 6.007, "coordination_number": 6, "shape": "octahedral", "opposite_each_other": ["H₂O and amine N of C₂H₄NO₂", "H₂O and carboxyl O of C₂H₄NO₂", "amine N of C₂H₄NO₂ and carboxyl O of C₂H₄NO₂"], "bonds_to_the_centre": [{"donor": "carboxyl O of C₂H₄NO₂", "B3LYP-D4_lengths_Å": [2.095, 2.127], "ωB97M-V_bond_orders": [0.2, 0.18]}, {"donor": "amine N of C₂H₄NO₂", "B3LYP-D4_lengths_Å": [2.197, 2.208], "ωB97M-V_bond_orders": [0.19, 0.18]}, {"donor": "H₂O", "B3LYP-D4_lengths_Å": [2.222, 2.225], "ωB97M-V_bond_orders": [0.13, 0.13]}], "ωB97M-V_charges_e": {"Fe": 1.39, "C₂H₄NO₂, on average": -0.77, "H₂O, on average": 0.08}, "ωB97M-V_spin_on_the_centre": 3.77, "most_positive_proton": {"on": "O", "ωB97M-V_charge_e": 0.429, "B3LYP-D4_bond_length_Å": 0.97}, "ωB97M-V_levels_eV": {"highest filled": -8.101, "lowest empty": 0.645}, "ωB97M-V_dipole_D": 20.44, "ωB97M-V_SMD_solvation_energy_kJ_per_mol": -263.3, "B3LYP-D4_zero_point_energy_kJ_per_mol": 492.3, "symmetry_number": 0.5, "searched": {"relaxations by the learned potential": 264, "constitutions ranked by DFT": 32, "forms that DFT began to relax": 9}, "other_forms": [{"form": "[Fe(C₂H₄NO₂)₂(H₂O)]", "spin": "quintet", "shape": "trigonal bipyramidal", "donors": {"amine N of C₂H₄NO₂": 2, "carboxyl O of C₂H₄NO₂": 2, "H₂O": 1}, "free_energy_above_it_with_no_outer_waters_kJ_per_mol": {"ωB97M-V": 3.4, "PBE0-D3(BJ)": -1.8, "r²SCAN-D4": 2.3, "LC-ωPBE-D3(BJ)": -2.5}}, {"form": "[Fe(C₂H₄NO₂)₂(H₂O)₃]", "spin": "quintet", "shape": "octahedral", "donors": {"amine N of C₂H₄NO₂": 2, "carboxyl O of C₂H₄NO₂": 1, "H₂O": 3}, "free_energy_above_it_with_no_outer_waters_kJ_per_mol": {"ωB97M-V": 27.1, "PBE0-D3(BJ)": 24.5, "r²SCAN-D4": 25.0, "LC-ωPBE-D3(BJ)": 28.7}}], "B3LYP-D4_harmonic_wavenumbers_cm⁻¹": "30 41 53 73 84 88 106 115 124 128 145 151 161 198 206 229 260 277 282 337 357 393 402 463 480 486 523 541 550 583 585 712 716 906 908 929 932 1031 1040 1076 1079 1156 1158 1311 1312 1351 1353 1397 1402 1434 1440 1580 1589 1590 1592 1603 1616 3059 3063 3114 3118 3489 3491 3560 3561 3757 3758 3833 3836", "B3LYP-D4_atoms_Å": "Fe 0.000 0.000 0.000; N -0.767 -1.946 0.670; C -2.099 -2.182 0.093; C -2.298 -1.411 -1.218; O -1.483 -0.459 -1.454; O -3.253 -1.729 -1.956; H -0.109 -2.657 0.344; H -0.795 -2.030 1.688; H -2.864 -1.811 0.792; H -2.305 -3.249 -0.081; N 1.712 -0.659 -1.228; C 1.961 0.371 -2.247; C 1.511 1.760 -1.783; O 0.692 1.808 -0.799; O 1.929 2.760 -2.398; H 2.534 -0.773 -0.630; H 1.553 -1.567 -1.668; H 3.016 0.422 -2.559; H 1.366 0.138 -3.144; O 1.278 0.153 1.815; O -1.505 1.088 1.219; H 1.140 0.937 2.372; H 2.237 0.109 1.676; H -1.929 1.844 0.784; H -1.220 1.421 2.085", "its_clusters_with_outer_waters": [{"hydrogen_bonds_given_to_the_outer_waters": 6, "hydrogen_bonds_taken_from_them": 6, "ωB97M-V_charge_on_them_e": -0.11, "B3LYP-D4_bonds_to_the_centre_Å": {"carboxyl O of C₂H₄NO₂": [2.105, 2.201], "amine N of C₂H₄NO₂": [2.174, 2.225], "H₂O": [2.192, 2.213]}, "ωB97M-V_chemical_potential_less_that_with_no_outer_waters_kJ_per_mol": -34.6}], "the_first_cluster's_B3LYP-D4_atoms_Å": "Fe 0.000 0.000 0.000; N -1.345 -1.596 0.607; C -2.712 -1.302 0.159; C -2.702 -0.531 -1.155; O -1.586 -0.035 -1.525; O -3.771 -0.416 -1.798; H -1.016 -2.449 0.134; H -1.330 -1.781 1.611; H -3.216 -0.664 0.902; H -3.327 -2.206 0.034; N 1.509 -1.046 -1.256; C 1.962 -0.124 -2.305; C 1.862 1.327 -1.850; O 1.194 1.547 -0.782; O 2.399 2.230 -2.526; H 2.293 -1.286 -0.645; H 1.167 -1.915 -1.668; H 2.994 -0.318 -2.638; H 1.311 -0.228 -3.187; O 1.227 -0.207 1.804; O -1.121 1.636 0.982; H 1.169 0.606 2.351; H 2.181 -0.311 1.557; H -1.155 2.401 0.353; H -0.614 1.958 1.759; O -1.193 3.688 -0.889; H -0.299 4.072 -1.035; H -1.349 3.179 -1.715; O 1.388 4.645 -1.580; H 1.789 3.823 -1.961; H 1.356 5.279 -2.311; O -0.860 -3.821 -1.398; H -0.042 -4.339 -1.434; H -0.815 -3.221 -2.182; O -3.579 0.626 -4.327; H -2.826 1.240 -4.204; H -3.705 0.263 -3.415; O -2.551 -1.629 -5.487; H -3.270 -2.276 -5.523; H -2.966 -0.804 -5.120; O 0.750 2.292 2.922; H 1.319 2.848 2.336; H 0.757 2.705 3.798; O 4.631 2.069 0.515; H 3.830 2.619 0.698; H 5.285 2.344 1.175; O -1.398 2.067 -3.200; H -0.513 2.065 -3.593; H -1.428 1.260 -2.624; O 3.758 -0.501 0.863; H 4.393 -0.963 1.431; H 4.126 0.413 0.750; O -6.179 -1.335 -0.838; H -6.703 -0.533 -0.692; H -5.306 -1.006 -1.160; O -0.723 -1.977 -3.438; H -0.943 -1.209 -2.876; H -1.378 -1.939 -4.174; O 2.223 3.345 0.903; H 2.117 4.209 0.471; H 1.787 2.717 0.266"}], "notes_on_the_results": {"doubts": ["[Fe(C₂H₄NO₂)₂(H₂O)₂]: In a cluster with outer waters: It has an imaginary wavenumber of 111i cm⁻¹, which was counted as real, so it may not be a minimum."]}, "run_times": ["a search by a learned potential (OrbMol-v2, with a cheap continuum), with single points by B3LYP-D4 in C-PCM water in PySCF, 3 runs (3 to 25 atoms): 18 to 917 s each on 8 vCPUs (AMD EPYC).", "relaxation of the likeliest forms by B3LYP-D4 in C-PCM water, in PySCF, 5 runs (25 to 31 atoms): 286 to 3,060 s each on 16 vCPUs (AMD EPYC, Intel Xeon).", "a search by a learned potential (OrbMol-v2, with a cheap continuum), with single points and forces by B3LYP-D4 in C-PCM water in PySCF, 2 runs (25 atoms): 1,262 to 1,438 s each on 8 vCPUs (AMD EPYC).", "relaxation of the likeliest forms by B3LYP-D4 in C-PCM water, in PySCF, 2 runs (3 to 9 atoms): 17 to 30 s each on 4 vCPUs (AMD EPYC).", "vibrations by B3LYP-D4 in C-PCM water, in PySCF, 2 runs (3 to 9 atoms): 5 to 64 s each on 4 vCPUs (AMD EPYC, Intel Xeon).", "def2-TZVPD single points in PySCF, in four functionals in SMD water, and in ωB97M-V also in C-PCM and a vacuum, 11 runs (3 to 25 atoms): 11 to 1,431 s each on 4 vCPUs (AMD EPYC, Intel Xeon).", "vibrations by B3LYP-D4 in C-PCM water, in PySCF, 4 runs (19 to 25 atoms): 489 to 1,652 s each on 16 vCPUs (AMD EPYC, Intel Xeon).", "a search of outer waters by a learned potential (OrbMol-v2, with a cheap continuum), 5 runs (45 to 61 atoms): 724 to 1,338 s each on 32 vCPUs (AMD EPYC).", "relaxation with outer waters by B3LYP-D4 in C-PCM water, in PySCF, 2 runs (58 to 61 atoms): 1,280 to 1,648 s each on 32 vCPUs (AMD EPYC).", "vibrations with outer waters by B3LYP-D4 in C-PCM water, in PySCF, 12 runs (45 to 61 atoms): 1,414 to 2,678 s each on 32 vCPUs (AMD EPYC).", "def2-TZVPD single points in PySCF, in three functionals in SMD water, 2 runs (58 to 61 atoms): 1,278 to 1,588 s each on 32 vCPUs (AMD EPYC, Intel Xeon).", "relaxation with outer waters by B3LYP-D4 in C-PCM water, in PySCF, 3 runs (45 atoms): 525 to 1,038 s each on 16 vCPUs (AMD EPYC).", "def2-TZVPD single points in PySCF, in three functionals in SMD water, 3 runs (45 atoms): 602 to 894 s each on 16 vCPUs (AMD EPYC).", "a search by a learned potential (OrbMol-v2, with a cheap continuum), with single points and forces by B3LYP-D4 in C-PCM water in PySCF (31 atoms): 1,455 s on 16 vCPUs (AMD EPYC).", "def2-TZVPD single points in PySCF, in four functionals in SMD water, and in ωB97M-V also in C-PCM and a vacuum, 2 runs (28 atoms): 914 to 1,378 s each on 8 vCPUs (AMD EPYC).", "vibrations by B3LYP-D4 in C-PCM water, in PySCF (28 atoms): 1,165 s on 32 vCPUs (AMD EPYC)."]}